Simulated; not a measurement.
{"formula": "Gd6TcO12", "space_group": "R-3", "property": "relaxed structure and formation energy", "method": {"name": "r²SCAN", "program": "dft", "known_error": "On oxides and halides in our tests, it missed measured formation enthalpies by 0.07 eV per atom and volumes by 1% on average. Its competing phases and elements may have used any of our builds. Put on one zero, their energies agreed within 0.13 meV per atom in nine of ten, but about one magnetic run in fifty ended in another state."}, "notes": ["A learned potential took the relaxation's first steps, and DFT finished it. No distortion of lower symmetry was looked for, except any that an order of spins or orbitals brings, so the crystal may be unstable against one.", "The hull is built from a list of measured and predicted phases of these elements, in the same method. Most of those were relaxed by a learned potential and then loosely by DFT, which in a few left the potential's cell as it was.", "In our tests the cohesive energies of 22 transition metals missed by 0.4 eV per atom on average, and a compound carries its elements' errors in proportion.", "The density takes Tc's mass number as 98.", "A label such as O1 counts that element's sites, in the structure's order.", "The formation energy is relative to ferromagnetic hcp Gd, hcp Tc and O₂ molecules.", "Our list of phases has no other structure of this formula, so none was compared.", "Technetium has no stable isotope, so this crystal is radioactive.", "r²SCAN can choose the wrong magnetic order, or give one to a crystal that really has none."], "caution": "Some of these results are doubtful; see the notes after them.", "structure": {"cell": {"a": 9.878, "c": 9.459}, "sites": [["Gd", "18f", 0.0448, 0.2561, 0.6455], ["Tc", "3a", 0, 0, 0], ["O", "18f", 0.0346, 0.2247, 0.4018], ["O", "18f", 0.04, 0.1823, 0.8908]], "relaxed_in": "r²SCAN", "before_relaxation": {"source": "a guess, made by putting other elements into another crystal's structure, and relaxing or resizing it with learned potentials", "space_group": "R-3", "cell": {"a": 9.882, "c": 9.436}, "sites": [["Gd", "18f", 0.0454, 0.2562, 0.6463], ["Tc", "3a", 0, 0, 0], ["O", "18f", 0.035, 0.2243, 0.4017], ["O", "18f", 0.0398, 0.1831, 0.8904]]}}, "values": {"formation_energy_eV_per_atom": -3.294, "energy_above_hull_meV_per_atom": 7, "cohesive_energy_eV_per_atom": 6.69, "band_gap_eV": 0.35, "gap_is_direct": true, "least_direct_gap_eV": 0.35, "density_g_per_cm3": 7.69, "volume_Å3_per_atom": 14.02, "magnetic_order": "ferrimagnetic", "kind_of_order_is_decided_in_this_method": false, "net_moment_μB_per_formula_unit": 1.0, "dimensions_of_bonding": 3, "is_polar": false, "nearest_neighbours_Å": {"Tc–O": 1.94, "Gd–O": 2.22}, "neighbours": {"Gd": "7 O at 2.22 to 2.66 Å", "Tc": "6 O at 1.94 Å [TcO₆ octahedron, angles 86 to 94°]", "O1": "4 Gd at 2.22 to 2.32 Å", "O2": "1 Tc at 1.94 Å and 3 Gd (1 at 2.43, 1 at 2.46 and 1 at 2.66 Å)"}, "shortest_distances_of_other_pairs_Å": {"Gd–Gd": 3.61, "Gd–Tc": 3.61}, "lowest_mixture_of_other_formulas": [{"formula": "Gd2O3", "space_group": "Ia-3", "share_of_atoms": 0.526, "formation_energy_eV_per_atom": -3.722, "structure_is_from": "the Materials Project"}, {"formula": "Gd2TcO6", "space_group": "C2/c", "share_of_atoms": 0.474, "formation_energy_eV_per_atom": -2.833, "structure_is_by_analogy": true}], "energy_above_that_mixture_meV_per_atom": 7}, "notes_on_the_results": {"notes": ["Through its 7 O, Gd shares edges with 8 Gd and 1 Tc, and corners with 2 Gd and 1 Tc. Through its 6 O, Tc shares edges with 6 Gd, and corners with 6 Gd.", "The relaxed crystal is itself among the listed phases, one built by analogy with a form of Ho₆ReO₁₂.", "The magnetic order is undecided, since the lowest states are too close to rank with confidence.", "The band gap is direct, at the zone-boundary point k = (0.5, 0, 0.5). Both edges of the gap belong to the majority spin. Here k is in the reciprocal axes of the conventional cell.", "Without a U, the gap in r²SCAN of a compound with moments on an open d shell can be several times too narrow."]}, "run_times": {"relaxation_and_ground_state": ["The learned potential PET-OMat, first guess at the structure, which DFT may not use (19 atoms): 10 s on 4 vCPUs (AMD EPYC).", "r²SCAN single point, 5 runs (19 atoms, spin-polarised): from 14 s (54 k-points) to 29 s (54 k-points, light settings) on 4 vCPUs, summing to 95 s.", "r²SCAN single point, 17 runs (spin-polarised): from 6 s (38 atoms, 3×3×3 k-mesh, light settings) to 37 s (19 atoms, 54 k-points, light settings) on 16 vCPUs, summing to 4.0 min.", "r²SCAN relaxation (19 atoms, 81 k-points, spin-polarised, 6 steps): 17 s on 16 vCPUs (Intel Xeon).", "r²SCAN single point with band energies, 2 runs (19 atoms, 160 k-points, spin-polarised): 22 s (bands at 9 k-points) and 69 s (bands at 90 k-points) on 16 vCPUs (Intel Xeon).", "Together these used 99 vCPU-minutes."]}}